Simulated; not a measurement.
{"formula": "LaMg5Rh6", "space_group": "Cmmm", "property": "orbital make-up of the electronic states", "method": {"name": "r²SCAN, with Löwdin's projections of the states", "program": "our DFT code", "known_error": "In our tests on 61 crystals, our DFT code and VASP agreed within 0.05 eV on a centre and 1 point on a share nine times in ten, but another choice of orbitals often changes a share by 10 to 60% of itself, and typically moves a centre by 0.1 eV, or by 0.3 for an early metal's d and 0.7 for a metal's p."}, "notes": ["Our DFT code projects the states on free atoms' orbitals, made orthogonal by Löwdin's method, and our own script averages over energy, so counts and shares are approximate.", "A shell's centre is the mean energy of the middle 80% of its filled states, over all its element's atoms, and its marks are the means around their 10% and 90% points. Its count includes its share of the bonds, so a formally empty shell has one too.", "Energies are from the Fermi level, and states are counted down to −12 eV, or −17 for La 5d. A shell may have gaps between its marks, so its centre is a mean and needn't be a level. Weight in a distant band can pull a mark far out, and the centre too.", "Densities of states are of both spins, and are converged to about 5%, except beside narrow peaks and in dips. Those at the Fermi level are averaged over about 0.1 eV, so beside a steep edge they take in its tail.", "The rest of the states lies in shells that aren't named, such as most elements' outer s, or in no orbital, as between the atoms. Most metals' empty p shells aren't projected on, so their neighbours' counts and shares take in part of that weight.", "The d shell of La is wide enough to take in part of the neighbours' states, so its weight in the filled states and at the Fermi level can be too high.", "The f shell of La is empty in the free atom, so its count is mixed in from other states, and its weight in the filled states and at the Fermi level depends much on the projection."], "structure": {"cell": {"a": 4.473, "b": 13.408, "c": 6.387}, "sites": [["La", "2a", 0, 0, 0], ["Mg", "2d", 0, 0, 0.5], ["Mg", "4i", 0, 0.3257, 0], ["Mg", "4j", 0, 0.3328, 0.5], ["Rh", "4l", 0, 0.5, 0.2627], ["Rh", "8n", 0, 0.1696, 0.2578]], "relaxed_in": "r²SCAN", "starting_structure": "a calculated one from the Alexandria database"}, "values": {"filled_shells": {"La 5d": {"electrons_per_atom": 2.7, "centre_eV": -2.79, "lower_mark_eV": -4.3, "upper_mark_eV": -1.0}, "La 4f": {"electrons_per_atom": 0.4, "centre_eV": -1.72, "lower_mark_eV": -3.0, "upper_mark_eV": -0.7}, "Rh 4d": {"electrons_per_atom": 8.7, "centre_eV": -1.94, "lower_mark_eV": -3.4, "upper_mark_eV": -0.8}}, "states_at_the_fermi_level_per_eV_per_atom": 0.44, "mean_states_per_eV_per_atom_in_ranges_from_the_fermi_level": {"−1.5 to 0 eV": 1.24, "−0.3 to 0 eV": 0.48, "0 to 0.3 eV": 0.43, "0 to 1.5 eV": 0.31}, "shares_at_the_fermi_level_percent": {"Rh 4d": 66, "La 5d": 4, "La 4f": 1, "the rest": 29}, "states_at_the_fermi_level_per_eV_per_atom_of_its_element": {"La 5d": 0.22, "La 4f": 0.031, "Rh 4d": 0.59}}, "ground_state": {"method": "r²SCAN", "program": "our DFT code", "energy_above_hull_meV_per_atom": 21, "magnetic_order": "none"}, "notes_on_the_results": {"notes": ["Within 1.5 eV of the Fermi level the density of states, per eV and atom and averaged over about 0.1 eV, is highest (1.99) at −1.25 eV. Within 1.5 eV of the Fermi level it is lowest (0.21) at +0.45 eV."]}, "run_times": {"this_property": ["Our DFT code, r²SCAN single point with density of states (12 atoms, 486 k-points, 2,816-point k-mesh for the density of states): 47 s on 16 vCPUs (AMD EPYC)."]}}